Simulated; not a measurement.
{"material": "amorphous Al₅₉La₂₃Ti₁₈ oxide", "family": "amorphous high-κ oxides", "design": {"base": "Al", "second": "La", "second_percent": 23, "third": "Ti", "third_percent": 18, "fourth": null, "fourth_percent": 0, "nitrogen": 0}, "nominal_atomic_percent": {"Al": 22.78, "La": 8.88, "O": 61.39, "Ti": 6.95}, "method": "One cell of this glass, which learned potentials quenched from the melt and DFT then relaxed. One cell's values scatter about the glass's. Springs kept the hot anions from pairing. So fast a quench leaves more disorder than a real glass has, and the composition may really crystallise or unmix. VASP then calculated the cells in r²SCAN+rVV10 at one k-point, without spin. A cell counts as relaxed if no force is over 0.15 eV/Å. A learned potential proposes how the ions follow a strain or a field, and directions in which it slides are pinned. That can leave one cell's modulus a fifth too high. The moduli are Voigt's averages, an upper bound. Neighbours are counted within 1.32 times the cation's usual distance to its three nearest anions, and their means are over the cations. The mean bond length averages each kind of bond's median. The formation energy is from the elements' crystals and molecules, whose runs had their own cutoff and k-meshes, with no correction. The electrons' responses are plain r²SCAN's. The spectrum is of independent electrons on a finer mesh, with the empty bands raised by HSE06's shift. Tauc's line is fitted where α is 30,000 to 200,000 per cm, and no gap is given where it ends well below the cells' lowest transitions. The index is at 633 nm, from ε∞ in a finite field, with that spectrum's dispersion.", "check_against_measurements": {"summary": "Against measurements on dense films and bulk glasses of oxides and oxynitrides, this method's mean error, and its root-mean-square error in a change, were: density 1% low and 5% (45 cases); Young's modulus 18% low and 21% (29 cases); index 1% high and 3% (34 cases); dielectric constant κ 3% low and 37% (76 cases); Tauc gap 13% low and 23% (31 cases, and 1 with no value). Over amorphous materials of all sorts, they were 1% high and 2% for 50 bond lengths, and 1% high and 13% for 53 coordination numbers. No formation energy or thermal conductivity was compared.", "properties": {"density": {"bar": "met", "least_change_taken_as_resolved": "12%"}, "Young's modulus": {"bar": "missed, with an error in a change of 21% (23% among films), against a bar of 11% and 64% for predicting no change", "least_change_taken_as_resolved": "26%"}, "refractive index": {"bar": "missed, with an error in a change of 4.1% among films, against a bar of 3.5% and 19% for predicting no change", "least_change_taken_as_resolved": "7%"}, "dielectric constant κ": {"bar": "missed, with an error in a change of 37% (45% among films), against a bar of 15% and 90% for predicting no change", "least_change_taken_as_resolved": "57%"}, "Tauc gap": {"bar": "missed, with an error in a change of 23%, against a bar of 9% and 39% for predicting no change", "least_change_taken_as_resolved": "26%"}, "mean bond length": {"bar": "missed, with an error in a change of 2.7% among films, against a bar of 2% and 22% for predicting no change", "least_change_taken_as_resolved": "4%"}, "mean coordination number": {"bar": "missed, with an error in a change of 13% (15% among films), against a bar of 10% and 69% for predicting no change", "least_change_taken_as_resolved": "17%"}}}, "atoms_in_the_cell": {"Al": 23, "La": 9, "O": 62, "Ti": 7}, "density_g_per_cm3": 4.204, "youngs_modulus_gpa": 127.255, "mean_coordination": 5.333, "mean_bond_length_angstrom": 2.055, "formation_energy_ev_per_atom": -3.402, "static_dielectric_constant": 13.592, "refractive_index": 1.891, "tauc_gap_ev": 4.698, "bulk_modulus_gpa": 115.396, "shear_modulus_gpa": 48.342, "electronic_dielectric_constant": 3.475, "hse06_gap_between_levels_at_gamma_ev": 4.386, "failures": [], "structure_from_the_learned_potential": {"cubic_cell_side_angstrom": 10.819, "positions_angstrom": {"Al": [[8.789, 2.402, 2.844], [5.096, 6.397, 6.022], [0.272, 8.357, 2.965], [0.5, 2.201, 1.25], [8.888, 9.807, 3.352], [7.354, 7.218, 4.421], [6.252, 7.547, 8.611], [0.236, 4.375, 10.134], [3.955, 9.748, 9.164], [6.679, 0.068, 1.989], [8.458, 8.924, 0.593], [0.317, 6.54, 7.988], [9.938, 7.934, 5.735], [2.921, 1.136, 10.786], [0.911, 9.332, 7.661], [9.092, 9.682, 8.695], [9.176, 4.298, 8.001], [2.071, 7.389, 5.469], [6.726, 10.405, 7.587], [4.563, 1.671, 8.151], [8.837, 6.593, 10.028], [5.95, 9.606, 4.742], [9.45, 5.777, 1.76]], "La": [[10.533, 4.762, 4.564], [5.986, 6.694, 1.103], [3.614, 3.614, 5.724], [8.196, 1.787, 10.084], [0.79, 9.332, 10.778], [3.409, 9.793, 2.763], [7.739, 2.15, 6.079], [1.101, 1.712, 8.138], [3.16, 6.043, 9.588]], "O": [[7.512, 8.904, 3.928], [5.616, 2.656, 7.042], [6.655, 10.722, 5.896], [9.483, 5.999, 8.374], [1.297, 3.073, 5.595], [8.186, 0.538, 2.894], [1.705, 8.967, 6.095], [2.548, 10.124, 8.124], [3.357, 6.369, 5.986], [5.208, 10.804, 8.412], [9.655, 9.162, 1.896], [6.455, 1.564, 1.021], [1.132, 5.17, 8.823], [1.186, 0.997, 0.172], [10.189, 9.066, 4.374], [6.798, 6.052, 3.241], [4.661, 8.119, 9.228], [8.818, 6.72, 5.191], [7.58, 3.787, 8.385], [6.221, 4.215, 1.576], [1.269, 9.559, 2.128], [10.811, 10.46, 8.761], [2.033, 4.968, 3.389], [3.147, 1.831, 9.231], [8.186, 0.523, 7.973], [8.649, 10.427, 10.372], [4.168, 9.636, 5.252], [5.684, 2.451, 9.545], [1.214, 3.675, 0.552], [5.948, 7.768, 5.369], [9.469, 8.24, 9.967], [5.762, 6.153, 7.637], [9.82, 5.348, 0.063], [4.051, 7.519, 2.273], [9.442, 3.781, 6.392], [9.952, 8.755, 7.252], [3.384, 1.403, 6.732], [9.225, 4.3, 2.704], [6.821, 9.318, 1.147], [0.727, 0.538, 6.224], [1.86, 7.133, 0.594], [5.186, 4.785, 10.152], [2.369, 0.493, 4.321], [5.532, 10.558, 3.252], [1.265, 7.838, 8.656], [10.14, 3.217, 9.122], [9.583, 2.131, 1.251], [3.897, 4.303, 7.954], [4.326, 3.487, 3.377], [3.442, 10.265, 10.803], [7.315, 8.878, 8.174], [7.112, 6.675, 9.81], [10.661, 6.642, 2.677], [0.494, 6.676, 6.15], [8.344, 7.014, 1.1], [7.284, 2.938, 3.836], [3.729, 2.259, 1.068], [3.419, 5.111, 1.255], [9.897, 2.038, 4.231], [1.874, 7.687, 3.751], [5.608, 4.898, 5.217], [1.376, 2.366, 2.787]], "Ti": [[5.335, 3.007, 0.486], [2.829, 10.582, 5.975], [0.827, 1.59, 4.688], [2.765, 3.7, 2.304], [5.693, 4.235, 8.444], [6.108, 4.269, 3.484], [2.506, 6.561, 2.174]]}}, "structure_relaxed_by_dft": {"cubic_cell_side_angstrom": 10.81, "positions_angstrom": {"Al": [[8.773, 2.394, 2.837], [5.09, 6.382, 6.012], [0.272, 8.342, 2.97], [0.494, 2.206, 1.254], [8.883, 9.79, 3.347], [7.345, 7.209, 4.416], [6.248, 7.531, 8.595], [0.236, 4.375, 10.137], [3.959, 9.731, 9.163], [6.673, 0.072, 1.986], [8.441, 8.912, 0.589], [0.321, 6.535, 7.98], [9.92, 7.919, 5.736], [2.916, 1.139, 10.774], [0.925, 9.326, 7.661], [9.088, 9.674, 8.681], [9.16, 4.288, 7.996], [2.07, 7.378, 5.457], [6.721, 10.394, 7.58], [4.555, 1.667, 8.145], [8.835, 6.586, 10.019], [5.941, 9.595, 4.733], [9.418, 5.777, 1.777]], "La": [[10.518, 4.741, 4.554], [5.974, 6.681, 1.084], [3.616, 3.6, 5.695], [8.181, 1.781, 10.072], [0.755, 9.343, 10.791], [3.401, 9.798, 2.751], [7.719, 2.14, 6.047], [1.103, 1.725, 8.121], [3.157, 6.03, 9.573]], "O": [[7.503, 8.897, 3.923], [5.619, 2.648, 7.043], [6.648, 10.711, 5.888], [9.483, 5.987, 8.371], [1.293, 3.061, 5.603], [8.183, 0.533, 2.895], [1.712, 8.953, 6.093], [2.561, 10.112, 8.113], [3.352, 6.346, 5.962], [5.207, 10.793, 8.41], [9.646, 9.141, 1.889], [6.449, 1.565, 1.023], [1.134, 5.16, 8.818], [1.186, 1.007, 0.176], [10.176, 9.054, 4.378], [6.793, 6.051, 3.224], [4.656, 8.096, 9.23], [8.795, 6.705, 5.209], [7.569, 3.79, 8.403], [6.241, 4.216, 1.561], [1.253, 9.581, 2.154], [0.0, 10.46, 8.751], [2.038, 4.976, 3.383], [3.138, 1.833, 9.218], [8.188, 0.517, 7.959], [8.643, 10.415, 10.361], [4.162, 9.619, 5.238], [5.663, 2.451, 9.535], [1.22, 3.684, 0.57], [5.935, 7.757, 5.36], [9.459, 8.234, 9.95], [5.748, 6.142, 7.627], [9.827, 5.36, 0.083], [4.083, 7.53, 2.27], [9.42, 3.765, 6.388], [9.954, 8.738, 7.256], [3.388, 1.403, 6.725], [9.204, 4.284, 2.697], [6.808, 9.313, 1.145], [0.735, 0.52, 6.218], [1.856, 7.163, 0.629], [5.17, 4.78, 10.147], [2.383, 0.511, 4.321], [5.522, 10.56, 3.25], [1.277, 7.828, 8.653], [10.131, 3.218, 9.124], [9.569, 2.128, 1.246], [3.892, 4.295, 7.938], [4.325, 3.502, 3.352], [3.439, 10.257, 10.798], [7.308, 8.865, 8.158], [7.113, 6.659, 9.788], [10.602, 6.636, 2.725], [0.496, 6.665, 6.142], [8.331, 7.015, 1.088], [7.269, 2.917, 3.819], [3.725, 2.262, 1.06], [3.424, 5.122, 1.235], [9.89, 2.043, 4.223], [1.877, 7.68, 3.738], [5.619, 4.888, 5.205], [1.377, 2.377, 2.788]], "Ti": [[5.33, 3.012, 0.49], [2.832, 10.568, 5.975], [0.825, 1.575, 4.692], [2.749, 3.711, 2.288], [5.686, 4.222, 8.44], [6.108, 4.269, 3.469], [2.547, 6.567, 2.176]]}}, "run_times": ["melt and quench on the learned potential PET-MAD-S 1.6 (with VASP's single points, to correct its pressure), 6 runs (101 atoms): 4,404 to 5,634 s each on 4 vCPUs (AMD EPYC, Intel Xeon).", "r²SCAN+rVV10 relaxation in VASP, 6 runs (101 atoms): 467 to 1,415 s each on 16 vCPUs (AMD EPYC).", "r²SCAN response to a field in VASP, 4 runs (101 atoms): 1,039 to 2,228 s each on 16 vCPUs (AMD EPYC, Intel Xeon).", "r²SCAN+rVV10 force constants in VASP, 4 runs (101 atoms): 554 to 764 s each on 16 vCPUs (AMD EPYC).", "r²SCAN+rVV10 elastic constants in VASP, 6 runs (101 atoms): 1,084 to 1,900 s each on 16 vCPUs (AMD EPYC, Intel Xeon).", "HSE06 levels in VASP, 4 runs (101 atoms): 148 to 304 s each on 16 vCPUs (AMD EPYC, Intel Xeon).", "r²SCAN optical spectrum in VASP, 4 runs (101 atoms): 544 to 702 s each on 16 vCPUs (AMD EPYC)."]}